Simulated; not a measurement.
{"formula": "Sc2GaAl", "space_group": "P4/mmm", "property": "optical response and colour of a metal", "method": {"name": "r²SCAN", "program": "dft", "known_error": "In our tests on 21 metals, its reflectance near 633 nm missed the measured one by 4 percentage points in the median, but by 19 to 28 in copper, TiN and AuAl₂, and in an earlier test by 38 in VN."}, "notes": ["The spectrum is that of independent particles, without local fields or spin–orbit coupling. The free electrons' damping isn't calculated, but taken as 0.1 eV. The transitions between bands are smeared by 0.1 eV, and their lifetimes, which would smooth peaks and dips, are left out.", "A reflectance is a flat surface's at normal incidence, and the colour is that of its mirror reflection in daylight. They and ε are means over polarisations. The film is free-standing and has that mean ε, and the sunlight is AM1.5G. The sphere is far smaller than the wavelength, and a value for a range is a mean over photon energy.", "The lowest plasmon is taken as the first energy at which ε₁ rises through zero with an ε₂ under 2, or under 5 if that zero is sharp. The strongest peak of energy loss can lie far higher. Over 8 eV ε₁ often grazes zero, so the plasmon can be many eV wide, and another zero could have counted. Its energy hasn't been tested against measurement."], "values": {"unscreened_plasma_energy_of_free_electrons_eV": 3.79, "polarisation_of_plasmon_and_onset": "none, as they are those of the mean ε", "lowest_plasmon_eV": 14.45, "interband_onset_eV": null, "reflectance_percent": {"450 nm": 55, "550 nm": 59, "633 nm": 60, "650 nm": 60}, "permittivity_at_633_nm": {"ε1": -0.97, "ε2": 29}, "interband_ε2": {"0.5 eV": 11, "0.75 eV": 14, "1 eV": 21, "1.25 eV": 36, "1.5 eV": 32, "2 eV": 28, "3 eV": 16, "5 eV": 6.9}, "plasmonic_quality_−ε1/ε2_at_633_nm": 0.03, "colour_CIELAB": {"L*": 81, "a*": 0, "b*": 3, "C*": 3}, "sunlight_absorbed_by_an_opaque_piece_percent": 43, "daylight_through_a_10_nm_film_percent": 18, "width_of_hyperbolic_range_eV": 0.0, "absorption_of_a_small_sphere_in_water_um2_per_um3": {"400 to 700 nm": 13, "700 to 1350 nm": 3.4}, "mean_interband_ε2_from_800_to_2500_nm": 24}, "structure": {"cell": {"a": 3.35, "c": 6.736}, "sites": [["Sc", "2g", 0, 0, 0.2448], ["Ga", "1c", 0.5, 0.5, 0], ["Al", "1d", 0.5, 0.5, 0.5]], "relaxed_in": "r²SCAN", "starting_structure": "a calculated one from the Alexandria database"}, "ground_state": {"method": "r²SCAN", "program": "dft", "energy_above_hull_meV_per_atom": 55, "magnetic_order": "none"}, "notes_on_the_results": {"notes": ["The mean ε₁ first rises through zero at 0.64 eV, but with an ε₂ of 19 that is too damped to count as a plasmon. The lowest zero that is sharp, or has little loss, is the plasmon at 14.45 eV.", "Up to 8 eV, the mean ε₂ of the transitions between bands has local peaks of 37 at 1.3 eV and 12 at 6.1 eV. It is already over 1 at 0.3 eV, the lowest energy that is looked at, so no onset is given. A clear window, in which it stays under 1 just above the plasmon, is looked for only where the plasmon lies under 5 eV.", "The absorption of a small sphere of it in water has no strong, clear peak between 0.5 and 5 eV, but rises to 65 μm² per μm³ by 5 eV. The sphere's plasmon needs ε₁ near −3.5 and a small ε₂.", "From 4.90 eV to 5.28 eV, ε₁ is negative for one polarisation and positive for another. But to count as hyperbolic it has to be larger in size than ε₂ in both, and no such range is 0.05 eV wide. Within that stretch it comes nearest at 5.12 eV, where ε is −0.87 + 7.1i across c and 0.70 + 7.4i along c."]}, "run_times": {"this_property": ["r²SCAN single point with independent-particle optics (4 atoms, 810 k-points, 405-point k-mesh for the optics, 54 bands, k·p interpolation between the k-points): 26 s on 4 vCPUs (AMD EPYC)."]}}